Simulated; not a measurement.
{"formula": "Ag2InSe3", "space_group": "Cc", "property": "electric field gradients and quadrupole couplings", "method": {"name": "r²SCAN+rVV10", "program": "dft", "known_error": "In our tests on 74 crystals, 83 quadrupole couplings of various elements lay typically 10% from the measured ones, and within 25% four times in five, though small ones can be far off."}, "notes": ["The gradients are for atoms at rest. Vzz is the tensor's principal value of largest size. A coupling is the size of eQVzz/h, for the isotope's tabulated quadrupole moment Q (Stone, IAEA, INDC(NDS)-0833, 2021). A site's number counts its element's sites in the structure's order.", "Spin–orbit coupling is left out, which can move the gradients at and beside In. In our tests it moved some heavy elements' by next to nothing, and Bi's in Bi₂Se₃ by over half."], "caution": "Some of these results are doubtful; see the notes after them.", "structure": {"cell": {"a": 7.326, "b": 12.797, "c": 7.252, "beta": 108.99}, "sites": [["Ag", "4a", 0, 0.0824, 0], ["Ag", "4a", 0.0129, 0.253, 0.5017], ["In", "4a", 0.0202, 0.4141, 0.0127], ["Se", "4a", 0.3919, 0.414, 0.1263], ["Se", "4a", 0.3856, 0.2512, 0.6268], ["Se", "4a", 0.3829, 0.0812, 0.1308]], "relaxed_in": "r²SCAN+rVV10", "starting_structure": "a guess, made by putting other elements into a known structure and scaling its cell"}, "values": {"sites": {"Ag1": {"Vzz_1e21_V_per_m2": -1.05, "asymmetry": 0.52}, "Ag2": {"Vzz_1e21_V_per_m2": -0.88, "asymmetry": 0.89}, "In": {"Vzz_1e21_V_per_m2": -3.61, "asymmetry": 0.92, "Vzz_axis": "at 27° to its shortest bond (to Se)", "isotope": "115In", "quadrupole_coupling_size_MHz": 67.4, "highest_NQR_line_MHz": 10.4}, "Se1": {"Vzz_1e21_V_per_m2": 8.86, "asymmetry": 0.69}, "Se2": {"Vzz_1e21_V_per_m2": 8.87, "asymmetry": 0.37}, "Se3": {"Vzz_1e21_V_per_m2": -12.3, "asymmetry": 0.69}}}, "ground_state": {"method": "r²SCAN+rVV10", "program": "dft", "energy_above_hull_meV_per_atom": 72, "magnetic_order": "none"}, "notes_on_the_results": {"notes": ["By Löwdin's projections, In's p orbital along the axis of Vzz holds 0.54 electrons, and the two across it 0.52 each on average. These counts move charge from anions to cations, so they compare only between sites with like neighbours, and to about 0.03 electron. In our tests an imbalance of under 0.2 electron followed the gradient poorly.", "At Ag1, Ag2, Se1, Se2 and Se3, a coarser mesh of k-points may change the gradient by up to a quarter, or by 0.04 × 10²¹ V/m² where it is small.", "Where the asymmetry is near 1, Vzz's sign and axis say little."]}, "run_times": {"this_property": ["r²SCAN+rVV10 single point with electric field gradients, 2 runs (12 atoms): 34 s (288 k-points) and 58 s (600 k-points) on 16 vCPUs (AMD EPYC).", "r²SCAN+rVV10 single point (12 atoms, 288 k-points): 46 s on 16 vCPUs (AMD EPYC).", "Together these used 37 vCPU-minutes."]}}